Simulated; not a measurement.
{"formula": "Sr2Pd12Si7", "space_group": "P-6", "property": "plasma frequency and Fermi velocity", "method": {"name": "r²SCAN", "program": "The DFT code and BoltzTraP2 26.3.1", "known_error": "In our tests on 28 metals, its plasma frequencies missed the measured ones by 13% in the median and were mostly too high, most of all in the magnets Fe and FeSn, at 1.7 and 2.6 times the measured."}, "notes": ["BoltzTraP2 interpolated the bands from 195 irreducible k-points. The sums over the Fermi surface are at 300 K, without spin–orbit coupling. The plasma frequency is Drude's, unscreened. All electrons are taken to have one mean free path λ, which isn't calculated. Correlations that make electrons heavier are left out."], "values": {"plasma_frequency_eV": 2.67, "rms_fermi_velocity_1e5_m_per_s": 3.07, "resistivity_times_mean_free_path_1e-16_ohm_m2": 23.6, "lowest_plasma_frequency_eV": 2.37, "highest_plasma_frequency_eV": 3.19, "resistivity_times_mean_free_path_along_best_axis_1e-16_ohm_m2": 17.3, "resistivity_times_mean_free_path_along_worst_axis_1e-16_ohm_m2": 29.0}, "structure": {"cell": {"a": 10.025, "c": 3.869}, "sites": [["Sr", "1a", 0, 0, 0], ["Sr", "1d", "1/3", "2/3", 0.5], ["Pd", "3j", 0.1044, 0.3943, 0], ["Pd", "3j", 0.3972, 0.2146, 0], ["Pd", "3k", 0.0488, 0.7689, 0.5], ["Pd", "3k", 0.5351, 0.1013, 0.5], ["Si", "1e", "2/3", "1/3", 0], ["Si", "3j", 0.0664, 0.6208, 0], ["Si", "3k", 0.2682, 0.0413, 0.5]], "relaxed_in": "r²SCAN", "starting_structure": "a calculated one from the Alexandria database"}, "ground_state": {"method": "r²SCAN", "program": "dft", "energy_above_hull_meV_per_atom": 12, "magnetic_order": "none"}, "notes_on_the_results": {"notes": ["The plasma frequency is 2.37 eV in the ab plane and 3.19 along c, with a root mean square of 2.67. On their own k-mesh, these sums have 0.46 states per eV and atom at the Fermi level.", "The resistivity times λ is 29.0 × 10⁻¹⁶ Ω m² in the ab plane and 17.3 along c, with a harmonic mean of 23.6."]}, "run_times": {"this_property": ["r²SCAN single point with band energies, 5 runs (21 atoms, 160 k-points): from 17 s (bands at 35 k-points) to 1.7 min (bands at 320 k-points) on 16 vCPUs (AMD EPYC), summing to 4.4 min.", "BoltzTraP2, band interpolation and Boltzmann transport, 3 runs (21 atoms, 7 bands): from 4 s (35 irreducible k-points) to 5 s (195 irreducible k-points) on 4 vCPUs (AMD EPYC), summing to 13 s.", "Together these used 72 vCPU-minutes."]}}